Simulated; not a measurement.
{"formula": "CeYbSe3", "space_group": "Cmcm", "property": "surface energy and work function", "of": {"face": "(0 0 1)", "terminations": ["CeSe, with Se at 1.81 Å beneath it as cut", "Se, with Yb at 0.66 Å beneath it as cut"]}, "method": {"name": "r²SCAN+rVV10 on a slab", "program": "dft", "known_error": "In our r²SCAN tests on four faces of Fe and Ni, work functions were 0.25 to 1.0 eV too low, and Fe's mean surface energy matched measurement; other magnets' are untested."}, "notes": ["The slab was started in the crystal's magnetic order, and no other was tried at the face.", "Its f electrons can settle in other orbitals than the crystal's, which isn't checked directly. In our tests that moved a metal's surface energy by about 0.1 J/m², and made an oxide's far too high.", "The surface stress is rough: in our test on one face of a metal, it went from 0.8 to 1.9 N/m with the mesh and the thickness.", "The moments are sizes, for each element's outermost atoms, however deep those lie. Each is within a sphere whose radius is about 0.4 of its atom's shortest bond, so a change in that bond at the face changes the value by that alone.", "The cut breaks 11.3 Ce–Se (3.04 to 3.41 Å) and 3.8 Yb–Se (2.74 Å) bonds per nm², for the two new faces together.", "The slab's two sides differ, so its energy and stress are their means, and any pair of numbers is in the order of the terminations.", "The slab is bare and stoichiometric. A learned potential (PET-OMat) chose its cut and starting positions, from which r²SCAN+rVV10 relaxed it, with its middle held. A reconstruction may have been missed, and no other thickness was tried.", "The values leave out spin–orbit coupling.", "The remaining notes are on the crystal's structure and ground state.", "r²SCAN leaves the 4f electron of trivalent Ce at the Fermi level, which can make an insulator a metal. A partly filled 4f shell has several states in r²SCAN, and a calculation can end in one that is up to 0.1 eV per atom above the lowest. r²SCAN binds trivalent Yb too weakly, by about 0.6 eV for each Yb atom beyond its usual error, and divalent YbCl₂ by 0.4, in our tests against measurement. It also puts Yb's filled 4f levels too high, which narrows the gap of a compound of divalent Yb or closes it.", "r²SCAN+rVV10 can give a metal moments that are too large, or that the real one lacks, and can choose the wrong order."], "caution": "The crystal's structure or ground state is in some doubt; see the notes after the results.", "structure": {"cell": {"a": 4.026, "b": 13.192, "c": 9.843}, "sites": [["Ce", "4c", 0, 0.2508, 0.25], ["Yb", "4a", 0, 0, 0], ["Se", "4c", 0, 0.9083, 0.25], ["Se", "8f", 0, 0.3548, 0.5666]], "relaxed_in": "r²SCAN+rVV10", "starting_structure": "a measured one from the Crystallography Open Database", "slab": {"atoms": 40, "thickness_A": 19.7, "surface_cell": {"a": 6.89, "b": 8.05, "gamma": 73.2}}}, "values": {"mean_surface_energy_J_per_m2": 0.85, "work_function_eV": [4.24, 5.12], "mean_tensile_surface_stress_averaged_over_directions_N_per_m": -0.8, "outer_atoms_move_out_from_slab_middle_A": [{"Ce": -0.52, "Se": 0.27}, {"Se": -0.23}], "moment_within_spheres_of_topmost_atoms_μB": [{"Ce": 0.89, "Yb": 0.45}, {"Ce": 0.02, "Yb": 0.56}], "their_moment_within_spheres_in_the_crystal_μB": [{"Ce": 0.74, "Yb": 0.56}, {"Ce": 0.74, "Yb": 0.56}]}, "ground_state": {"method": "r²SCAN+rVV10", "program": "dft", "energy_above_hull_meV_per_atom": 11, "magnetic_order": "antiferromagnetic"}, "notes_on_the_results": {"notes": ["The remaining notes are on the crystal's structure and ground state.", "One compound that might be among its lowest competing phases, Ce₄Yb₁₁Se₂₂ (from the Materials Project, space group C2/m, with 37 atoms in its primitive cell), went uncalculated, so the energy above the hull may be too low.", "In its magnetic order, a distortion strains the crystal by up to 0.2% and shifts atoms by up to 0.02 Å, which is averaged out in the structure that is given.", "With an open 4f shell on Yb, the crystal may really have a gap: in our tests r²SCAN left none in NaYbS₂, to which HSE06 gave 2.2 eV.", "A further run with spin–orbit coupling ended with markedly other moments than the ground state's, which may or may not be the coupling's doing."]}, "run_times": {"this_property": ["The learned potential PET-OMat, first guess at the structure, which DFT may not use (20 atoms): 7 s on 4 vCPUs (AMD EPYC).", "The learned potential PET-OMat, screening and relaxations of candidate slabs, 3 runs (at most 96 atoms): from 58 s (1 face) to 6.4 min (12 faces) on 16 vCPUs (AMD EPYC), summing to 9.1 min.", "r²SCAN+rVV10 relaxation in a fixed cell, 2 runs (spin-polarised, cell with vacuum, 6 steps): 5.3 min (60 atoms, 15 k-points) and 14 min (40 atoms, 30 k-points) on 16 vCPUs.", "r²SCAN+rVV10 single point, 4 runs (spin-polarised): from 1.7 min (20 atoms, 392 k-points) to 16 min (60 atoms, 28 k-points, cell with vacuum) on 16 vCPUs, summing to 37 min.", "r²SCAN+rVV10 relaxation in a fixed cell, with its SCF unconverged, 2 runs (40 atoms, 20 k-points, spin-polarised, cell with vacuum): 81 to 86 min each on 16 vCPUs (AMD EPYC).", "r²SCAN+rVV10 relaxation in a fixed cell, out of memory (40 atoms, 20 k-points, spin-polarised, cell with vacuum): 3 s on 32 vCPUs (Intel Xeon).", "Together these used 62 vCPU-hours.", "These runs were for 3 cuts of its faces together."]}}